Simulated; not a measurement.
{"formula": "PtCu2Zn", "space_group": "I-4m2", "property": "optical response and colour of a metal", "method": {"name": "r²SCAN", "program": "dft", "known_error": "In our tests on 21 metals, its reflectance near 633 nm missed the measured one by 4 percentage points in the median, but by 19 to 28 in copper, TiN and AuAl₂, and in an earlier test by 38 in VN."}, "notes": ["The spectrum is that of independent particles, without local fields or spin–orbit coupling. The free electrons' damping isn't calculated, but taken as 0.1 eV. The transitions between bands are smeared by 0.1 eV, and their lifetimes, which would smooth peaks and dips, are left out.", "A reflectance is a flat surface's at normal incidence, and the colour is that of its mirror reflection in daylight. They and ε are means over polarisations. The film is free-standing and has that mean ε, and the sunlight is AM1.5G. The sphere is far smaller than the wavelength, and a value for a range is a mean over photon energy.", "r²SCAN puts the filled d bands of Cu too high, so any transitions from them begin too low, in a true metal by some tenths of an eV.", "The lowest plasmon is taken as the first energy at which ε₁ rises through zero with an ε₂ under 2, or under 5 if that zero is sharp. The strongest peak of energy loss can lie far higher. Over 8 eV ε₁ often grazes zero, so the plasmon can be many eV wide, and another zero could have counted. Its energy hasn't been tested against measurement."], "caution": "The crystal's structure or ground state is in some doubt; see the notes after the results.", "values": {"unscreened_plasma_energy_of_free_electrons_eV": 7.22, "least_unscreened_plasma_energy_over_polarisations_eV": 6.48, "polarisation_of_plasmon_and_onset": "along c", "lowest_plasmon_eV": 15.09, "interband_onset_eV": null, "reflectance_percent": {"450 nm": 57, "550 nm": 64, "633 nm": 66, "650 nm": 67}, "permittivity_at_633_nm": {"ε1": -11, "ε2": 18}, "interband_ε2": {"0.5 eV": 31, "0.75 eV": 22, "1 eV": 28, "1.25 eV": 20, "1.5 eV": 19, "2 eV": 17, "3 eV": 9.0, "5 eV": 6.1}, "plasmonic_quality_−ε1/ε2_at_633_nm": 0.58, "colour_CIELAB": {"L*": 84, "a*": 0, "b*": 6, "C*": 6}, "sunlight_absorbed_by_an_opaque_piece_percent": 30, "daylight_through_a_10_nm_film_percent": 27, "width_of_hyperbolic_range_eV": 0.0, "absorption_of_a_small_sphere_in_water_um2_per_um3": {"400 to 700 nm": 20, "700 to 1350 nm": 4.2}, "mean_interband_ε2_from_800_to_2500_nm": 23}, "structure": {"cell": {"a": 3.765, "c": 7.296}, "sites": [["Pt", "2a", 0, 0, 0], ["Cu", "2b", 0, 0, 0.5], ["Cu", "2c", 0, 0.5, 0.25], ["Zn", "2d", 0, 0.5, 0.75]], "relaxed_in": "r²SCAN", "starting_structure": "a calculated one from the Alexandria database"}, "ground_state": {"method": "r²SCAN", "program": "dft", "energy_above_hull_meV_per_atom": 25, "magnetic_order": "none"}, "notes_on_the_results": {"notes": ["The free electrons' plasma energy is 7.22 eV (6.5 across c and 8.5 along c). The plasmon is given for light polarised along c, where the crystal conducts best. That polarisation's ε₁ first rises through zero at 10.19 eV, but with an ε₂ of 2.4 that is too damped to count as a plasmon. With such a loss a zero counts only if its width is under a fifth of its energy, and this one's width is 7.64 eV. The lowest zero that is sharp, or has little loss, is the plasmon at 15.09 eV.", "Up to 8 eV, the mean ε₂ of the transitions between bands has a local peak of 31 at 0.5 eV. For light polarised along c, the ε₂ of the transitions between bands is already over 1 at 0.3 eV, the lowest energy that is looked at, so no onset is given. A clear window, in which it stays under 1 just above the plasmon, is looked for only where the plasmon lies under 5 eV.", "At 633 nm, depending on the polarisation, it reflects 65% across c and 69% along c, a contrast of 3 points by the unrounded values.", "The absorption of a small sphere of it in water has no strong, clear peak between 0.5 and 5 eV, but rises to 71 μm² per μm³ by 5 eV. The sphere's plasmon needs ε₁ near −3.5 and a small ε₂.", "The remaining notes are on the crystal's structure and ground state.", "The crystal lies 25 meV per atom above another structure of this formula, one built by analogy in space group P4/mmm."]}, "run_times": {"this_property": ["r²SCAN single point with independent-particle optics (4 atoms, 1,152 k-points, 288-point k-mesh for the optics, 58 bands, k·p interpolation between the k-points): 30 s on 4 vCPUs (AMD EPYC)."]}}